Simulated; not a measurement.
{"formula": "CsB3H8", "space_group": "Cmcm", "property": "band gap under pressure", "method": {"name": "r²SCAN, from cells of slightly less and more volume with the shape and atoms relaxed, at 0 K", "program": "dft", "known_error": "In our tests of r²SCAN on nine mostly stiff crystals without moments, the gap's dE/d ln V was on average 1.0 eV from the measured one and its dE/dP 7 meV per GPa, though a soft crystal's error per GPa can be many times that."}, "notes": ["The remaining notes are on the crystal's structure and ground state.", "The crystal's relaxation began in space group Ama2 with 24 atoms in the primitive cell, and ended within 0.03 Å of the higher symmetry of space group Cmcm.", "The gap in r²SCAN is typically 20 to 30% too narrow, by our tests."], "caution": "Some of these results are doubtful; see the notes after them.", "structure": {"cell": {"a": 7.37, "b": 8.6, "c": 8.83}, "sites": [["Cs", "4c", 0, 0.1777, 0.25], ["B", "4c", 0, 0.6008, 0.25], ["B", "8f", 0, 0.2217, 0.6479], ["H", "8f", 0, 0.3552, 0.5888], ["H", "8g", 0.1366, 0.5244, 0.25], ["H", "16h", 0.1385, 0.1639, 0.6013]], "relaxed_in": "r²SCAN", "starting_structure": "a measured one from the Crystallography Open Database"}, "values": {"gap_slope_with_pressure_meV_per_GPa": -37.8, "gap_slope_with_log_volume_eV": 0.41, "least_direct_gap_slope_with_log_volume_eV": 0.69, "hydrostatic_bulk_modulus_GPa": 11.0}, "ground_state": {"method": "r²SCAN", "program": "dft", "energy_above_hull_meV_per_atom": 41, "band_gap_eV": 6.38, "magnetic_order": "none"}, "notes_on_the_results": {"notes": ["With 2% less and more volume (steps of 0.02 in ln V), and the shape and atoms relaxed, the pressure changes by +0.23 and −0.21 GPa, which is a bulk modulus of 11.0 GPa. Each 1% of volume changes a by 0.36%, b by 0.30% and c by 0.34%.", "The r²SCAN gap changes by −11 meV when squeezed and by +6 meV when stretched, so dE/d ln V is 0.41 eV and dE/dP is −37.8 meV per GPa. The two sides differ, so that slope is rough.", "The least direct gap changes by −15 meV when squeezed and by +13 meV when stretched, so its dE/d ln V is 0.69 eV and its dE/dP is −63.2 meV per GPa.", "A slope of under 1 eV in the volume is within the method's error, so even its sign is unsure."]}, "run_times": {"this_property": ["r²SCAN relaxation in a fixed cell, 6 runs (24 atoms, 144 k-points): from 7 s (1 step) to 13 s (6 steps) on 16 vCPUs (AMD EPYC), summing to 59 s.", "r²SCAN single point with band energies, 3 runs (24 atoms, 32 k-points): from 6 s (bands at 40 k-points) to 7 s (bands at 39 k-points) on 16 vCPUs (AMD EPYC), summing to 20 s.", "Together these used 21 vCPU-minutes."]}}